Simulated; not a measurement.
{"formula": "In7AlSb8", "space_group": "F-43m", "property": "band gap under pressure", "method": {"name": "r²SCAN+rVV10, from cells of slightly less and more volume with the shape and atoms relaxed, at 0 K", "program": "dft", "known_error": "In our tests of r²SCAN on nine mostly stiff crystals without moments, the gap's dE/d ln V was on average 1.0 eV from the measured one and its dE/dP 7 meV per GPa, though a soft crystal's error per GPa can be many times that."}, "notes": ["The remaining notes are on the crystal's structure and ground state.", "The ground state's two gaps alone don't show whether spin–orbit coupling has inverted the bands.", "With spin–orbit coupling a gap in r²SCAN+rVV10 is usually too narrow, unless the bands are inverted, so it needn't be nearer the real one than the gap without."], "caution": "Some of these results are doubtful; see the notes after them.", "structure": {"cell": {"a": 12.947}, "sites": [["In", "4a", 0, 0, 0], ["In", "24g", 0.0008, 0.25, 0.25], ["Al", "4b", 0.5, 0.5, 0.5], ["Sb", "16e", 0.3792, 0.3792, 0.3792], ["Sb", "16e", 0.875, 0.875, 0.875]], "relaxed_in": "r²SCAN+rVV10", "starting_structure": "an ordered model of a disordered alloy, made by putting other elements into a structure from the Materials Project or the Crystallography Open Database and relaxing it with the learned potential PET-OMat"}, "values": {"gap_slope_with_pressure_meV_per_GPa": 133, "gap_slope_with_log_volume_eV": -6.3, "least_direct_gap_slope_with_log_volume_eV": null, "hydrostatic_bulk_modulus_GPa": 47.4}, "ground_state": {"method": "r²SCAN+rVV10", "program": "dft", "energy_above_hull_meV_per_atom": 5, "band_gap_eV": 0.34, "band_gap_with_spin_orbit_eV": 0.12, "magnetic_order": "none"}, "notes_on_the_results": {"notes": ["With 1% less and more volume (steps of 0.01 in ln V), and the shape and atoms relaxed, the pressure changes by +0.49 and −0.46 GPa, which is a bulk modulus of 47.4 GPa.", "The r²SCAN+rVV10 gap changes by +63 meV when squeezed and by −63 meV when stretched, so dE/d ln V is −6.30 eV and dE/dP is 132.8 meV per GPa.", "The least direct gap is given no slope, since the cell folds the bands of a smaller one.", "Spin–orbit coupling more than halves the gap in r²SCAN+rVV10, so these values, which leave it out, may be far off.", "The remaining notes are on the crystal's structure and ground state.", "In r²SCAN+rVV10, a gap as narrow as this crystal's is often half the real one, or less."]}, "run_times": {"this_property": ["r²SCAN+rVV10 relaxation in a fixed cell, 3 runs (16 atoms, 4×4×4 k-mesh, 3 steps): 12 to 16 s each on 16 vCPUs (AMD EPYC), summing to 44 s.", "r²SCAN+rVV10 single point with band energies, 3 runs (16 atoms, 4×4×4 k-mesh, bands at 8 k-points): 14 to 19 s each on 4 vCPUs (AMD EPYC), summing to 48 s.", "Together these used 15 vCPU-minutes."]}}